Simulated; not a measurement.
{"formula": "AcCrPuO6", "space_group": "P-31c", "property": "orbital make-up of the electronic states", "method": {"name": "r²SCAN+U (U = 1 eV on Cr and 1 eV on Pu), with Löwdin's projections of the states", "program": "dft", "known_error": "We haven't tested it with a U on an f shell, and without a U another choice of orbitals often changes a share by 10 to 60% of itself, and typically moves a centre by 0.1 eV, or by 0.3 for an early metal's d and 0.7 for a metal's p."}, "notes": ["The DFT code projects the states on free atoms' orbitals, made orthogonal by Löwdin's method, and our own script averages over energy, so counts and shares are approximate.", "A shell's centre is the mean energy of the middle 80% of its filled states, over all its element's atoms, and its marks are the means around their 10% and 90% points. Its count includes its share of the bonds, so a formally empty shell has one too.", "What a shell has below the lowest energy that is counted, as in the 2s bands of N, O and F, is left out, so its count can be short.", "Energies are from the valence-band top, and states are counted down to −12 eV. A shell may have gaps between its marks, so its centre is a mean and needn't be a level. Weight in a distant band can pull a mark far out, and the centre too.", "The U lowers the filled states of the shell that it acts on and raises the empty ones, so these figures depend on its size.", "In reality the 5f states of Pu are much changed by spin–orbit coupling and by correlation, which are left out, so their figures are only a rough guide.", "The shares of the highest filled and the lowest empty state are means over any states that are degenerate with them. Those within 0.3 eV can differ, since a flatter band nearby can outweigh that state.", "The rest of the states lies in shells that aren't named, such as most elements' outer s, or in no orbital, as between the atoms. Most metals' empty p shells aren't projected on, so their neighbours' counts and shares take in part of that weight.", "The d shells of Ac and Pu are wide enough to take in part of the neighbours' states, so their weight in the filled states can be too high.", "The f shell of Ac is empty in the free atom, so its count is mixed in from other states, and its weight in the filled states depends much on the projection.", "The remaining notes are on the crystal's structure and ground state.", "In our tests on oxides, the gap in r²SCAN with a U missed measured ones by 0.5 eV on average, and was about as often too wide as too narrow.", "With spin–orbit coupling a gap in r²SCAN+U is usually too narrow, so it needn't be nearer the real one than the gap without.", "r²SCAN+U can choose the wrong magnetic order, or give one to a crystal that really has none."], "caution": "The crystal's structure or ground state is in some doubt; see the notes after the results.", "structure": {"cell": {"a": 5.331, "c": 10.867}, "sites": [["Cr", "2c", "1/3", "2/3", 0.25], ["Ac", "2b", 0, 0, 0], ["Pu", "2d", "2/3", "1/3", 0.25], ["O", "12i", 0.0132, 0.3743, 0.147]], "relaxed_in": "r²SCAN+U (U = 1 eV on Cr and 1 eV on Pu)", "starting_structure": "a calculated one from the Alexandria database"}, "values": {"filled_shells": {"Cr 3d": {"electrons_per_atom": 4.0, "centre_eV": -2.37, "lower_mark_eV": -4.6, "upper_mark_eV": -0.2}, "Ac 6d": {"electrons_per_atom": 0.9, "centre_eV": -3.54, "lower_mark_eV": -4.8, "upper_mark_eV": -1.4}, "Ac 5f": {"electrons_per_atom": 0.4, "centre_eV": -2.85, "lower_mark_eV": -4.4, "upper_mark_eV": -1.1}, "Pu 6d": {"electrons_per_atom": 1.5, "centre_eV": -4.17, "lower_mark_eV": -5.1, "upper_mark_eV": -2.4}, "Pu 5f": {"electrons_per_atom": 4.7, "centre_eV": -2.24, "lower_mark_eV": -3.9, "upper_mark_eV": -0.6}, "O 2p": {"electrons_per_atom": 4.6, "centre_eV": -3.09, "lower_mark_eV": -4.7, "upper_mark_eV": -1.4}}, "shares_within_0.3_eV_of_the_valence_band_top_percent": {"O 2p": 38, "Cr 3d": 38, "Pu 5f": 16, "Ac 6d": 2, "Ac 5f": 1, "Pu 6d": 1, "the rest": 4}, "shares_within_0.3_eV_of_the_conduction_band_bottom_percent": {"Pu 5f": 77, "O 2p": 16, "Cr 3d": 3, "Ac 6d": 1, "the rest": 2}, "shares_of_the_highest_filled_state_percent": {"O 2p": 46, "Cr 3d": 40, "Pu 5f": 8, "Ac 5f": 2, "the rest": 4}, "shares_of_the_lowest_empty_state_percent": {"Pu 5f": 74, "O 2p": 15, "Cr 3d": 7, "Ac 6d": 2, "the rest": 2}, "other_spins_edge_below_the_valence_band_top_eV": 1.02, "other_spins_edge_above_the_conduction_band_bottom_eV": 0.89, "top_and_bottom_have_opposite_spins": false}, "ground_state": {"method": "r²SCAN+U", "program": "dft", "energy_above_hull_meV_per_atom": 179, "magnetic_order": "ferromagnetic", "kind_of_order_is_decided_in_this_method": false}, "notes_on_the_results": {"notes": ["The remaining notes are on the crystal's structure and ground state.", "The ground state's moments on plutonium are the spins alone, without the orbital moments that spin–orbit coupling brings. The real moments on plutonium, and their order, may be quite different, or they may vanish.", "The magnetic order is undecided, since the lowest states are too close to rank with confidence.", "The gap depends on the order: in r²SCAN+U and on the same k-points, another state, with opposed spins and no net moment, has a gap that is 0.07 eV wider.", "The electrons with a U may settle in several states, and this is the lowest that a search found in this cell."]}, "run_times": {"this_property": ["r²SCAN+U single point with density of states (18 atoms, 147 k-points, 720-point k-mesh for the density of states, spin-polarised): 99 s on 16 vCPUs (Intel Xeon)."]}}